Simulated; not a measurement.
{"formula": "NaTl3MnCl6", "space_group": "R-3c", "property": "Bader charges", "method": {"name": "r²SCAN+U+rVV10 (U = 1.7 eV on Mn), with Bader's analysis of the density", "program": "our DFT code", "known_error": "In our tests on over 100 crystals, our DFT code's and VASP's mean charges of an element differed by 0.01 e in the median, and by about 0.3 e at most, in perchlorates, where our DFT code's match a calculation with all the electrons."}, "notes": ["A Bader charge is not an oxidation state: in a salt it's usually smaller, and in an alloy it also counts how the atoms share the space.", "Our own script averages the atoms' charges, and gives any maximum of the density on a bond between two like atoms of a non-metal or metalloid to those atoms.", "The values leave out spin–orbit coupling.", "The remaining notes are on the crystal's structure and ground state.", "In our tests on five chlorides and bromides, the gap in r²SCAN with a U was up to 1.5 eV too narrow.", "With spin–orbit coupling a gap in r²SCAN+U+rVV10 is usually too narrow, so it needn't be nearer the real one than the gap without.", "r²SCAN+U+rVV10 can choose the wrong magnetic order, or give one to a crystal that really has none."], "caution": "The crystal's structure or ground state is in some doubt; see the notes after the results.", "structure": {"cell": {"a": 12.15, "c": 13.822}, "sites": [["Na", "6a", 0, 0, 0.25], ["Tl", "18e", 0.3778, 0, 0.25], ["Mn", "6b", 0, 0, 0], ["Cl", "36f", 0.0278, 0.1797, 0.389]], "relaxed_in": "r²SCAN+U+rVV10 (U = 1.7 eV on Mn)", "starting_structure": "a guess, made by putting other elements into another crystal's structure, and relaxing or resizing it with learned potentials"}, "values": {"mean_charges_e": {"Na": 0.88, "Tl": 0.76, "Mn": 1.44, "Cl": -0.77}, "mean_basin_volumes_Å3": {"Na": 9.5, "Tl": 30.4, "Mn": 11.2, "Cl": 30.2}}, "ground_state": {"method": "r²SCAN+U+rVV10", "program": "our DFT code", "energy_above_hull_meV_per_atom": 6, "magnetic_order": "antiferromagnetic", "kind_of_order_is_decided_in_this_method": false}, "notes_on_the_results": {"notes": ["The remaining notes are on the crystal's structure and ground state.", "The magnetic order is undecided, since the lowest states are too close to rank with confidence.", "The gap depends on the order: in r²SCAN+U+rVV10 and on the same k-points, another state, with a net moment of 5.0 μB per formula unit, has a gap that is 0.09 eV narrower."]}, "run_times": {"this_property": ["Our DFT code, r²SCAN+U+rVV10 single point with Bader charges (22 atoms, 80 k-points, spin-polarised): 47 s on 16 vCPUs (Intel Xeon)."]}}